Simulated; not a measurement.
{"formula": "Ca2MnVO7", "space_group": "Cm", "property": "band gap", "method": {"name": "HSE06, without phonons or spin–orbit coupling", "program": "dft", "known_error": "In our tests on 44 magnetic insulators of 3d metals, HSE06 missed the measured gap, mostly an edge of absorption, by 0.7 eV on average, and was usually too wide."}, "notes": ["Whether the gap is direct is judged in the zone of the magnetic cell, which is twice as large as the crystal's primitive cell and folds its bands.", "Excitations within a partly filled d shell can absorb light far below this gap.", "The remaining notes are on the crystal's structure and ground state.", "r²SCAN+U can choose the wrong magnetic order, or give one to a crystal that really has none."], "structure": {"cell": {"a": 7.17, "b": 9.272, "c": 4.909, "beta": 101.78}, "sites": [["Ca", "4b", 0, 0.1949, 0], ["Mn", "2a", 0.2696, 0, 0.5907], ["V", "2a", 0.7195, 0, 0.4127], ["O", "2a", 0.1206, 0, 0.2827], ["O", "2a", 0.4958, 0, 0.5069], ["O", "2a", 0.8861, 0, 0.712], ["O", "4b", 0.2386, 0.3502, 0.2216], ["O", "4b", 0.2611, 0.1503, 0.7746]], "relaxed_in": "r²SCAN+U (U = 1.7 eV on Mn and 1 eV on V)", "starting_structure": "a calculated one from the Open Quantum Materials Database"}, "values": {"band_gap_eV": 3.34, "gap_type": "indirect", "least_direct_gap_eV": 3.38, "sizes_of_the_largest_moments_within_atomic_spheres_μB": {"Mn": 1.52}}, "ground_state": {"method": "r²SCAN+U", "program": "dft", "energy_above_hull_meV_per_atom": 98, "band_gap_eV": 2.0, "magnetic_order": "antiferromagnetic"}, "run_times": {"this_property": ["HSE06 single point with band energies (22 atoms, 3×3×3 k-mesh, bands at 6 k-points, spin-polarised): 60 s on 16 vCPUs (AMD EPYC)."]}}